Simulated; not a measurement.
{"formula": "Sc2Si2O7", "space_group": "Fd-3m", "property": "point defect", "of": {"defect": "Mg on Sc's site"}, "method": {"name": "HSE06 supercell at one k-point, with the atoms held where r²SCAN left them after a search in PBEsol, and corrected for its size", "program": "VASP 6.6.1, with our DFT code for the band gap and the permittivities, and pydefect 0.10.1 for the correction", "known_error": "Only two deep acceptors' levels were checked, which were 0.06 and 0.13 eV deeper than measured; it binds localised holes less deeply than our study in r²SCAN, by up to 2 eV in the widest gaps."}, "notes": ["Charges from +1 to −1 were calculated, in a supercell of 88 atoms whose images lie 9.3 Å apart. There, at one mean-value k-point, away from Γ, VASP relaxed eight defect structures with PBEsol, and then, with r²SCAN, the best at each charge that the defect held. A relaxation stops, often at its first step in the second functional, once it is predicted to gain under 4 meV more in the first or 8 meV in the second, and that gain is counted. One that runs out of steps may have up to 50 meV left. The size correction (after Kumagai and Oba) uses a static permittivity of 23.", "Only the nearest neighbours are listed, so longer bonds may be left out.", "The remaining notes are on the crystal's structure and ground state.", "The measured crystal that matches it was made under high pressure, and may be only metastable at normal pressure.", "A real form can lie above another if it is made at high pressure or temperature. DFT can also misrank two forms, as r²SCAN puts rutile above anatase, and hcp Co above bcc.", "The gap in r²SCAN is typically 20 to 30% too narrow, by our tests."], "caution": "Some of these results are doubtful; see the notes after them.", "structure": {"origin_choice": 2, "cell": {"a": 9.286}, "sites": [["Sc", "16c", 0, 0, 0], ["Si", "16d", 0.5, 0.5, 0.5], ["O", "8a", 0.125, 0.125, 0.125], ["O", "48f", 0.4261, 0.125, 0.125]], "relaxed_in": "r²SCAN", "starting_structure": "a measured one from the Crystallography Open Database"}, "values": {"host_band_gap_eV": 5.67, "stable_charges": [0, -1], "further_charges_may_be_stable": true, "transition_levels": [{"charges": "0/-1", "above_valence_band_eV": null, "below_conduction_band_eV": null}]}, "ground_state": {"method": "r²SCAN", "program": "our DFT code", "energy_above_hull_meV_per_atom": 68, "magnetic_order": "none"}, "notes_on_the_results": {"notes": ["VASP then ran HSE06 on two of the defect's structures and on the perfect cell, with the atoms held. Those are the states that were stable in r²SCAN or might become so, and the hybrid hasn't tested any other charge. The valence-band top is the perfect cell's highest level, moved by r²SCAN's step from its k-point to the true top, and the gap of 5.7 eV is HSE06's by our DFT code.", "As the Fermi level rises through the gap, the defect's charge goes from 0 to −1. (0/−1) isn't settled: at a charge of 0, the study in r²SCAN, with self-interaction taken out, traps its hole, and the hybrid binds it less than that study does, and by under 0.6 eV if at all, on a structure from that study. It isn't known whether the defect can turn positive.", "Counting from the valence-band top, the study from r²SCAN's energies, in the same gap, has (0/−1) at 0.96 eV. That study's energy at a charge of 0 isn't plain r²SCAN's, whose self-interaction tends to spread a carrier. The trapped hole's energy is taken from its orbital, as calculated in the same structure without that carrier.", "At a charge of −1, it has 8 O at 1.96 to 2.40 Å, where Sc had 8 O at 2.01 to 2.32 Å.", "With self-interaction taken out, the study in r²SCAN traps a hole 0.96 eV from the valence-band top, at a charge of 0. Methods can differ by half an eV or more on such a carrier, even on one structure.", "These further numbers aren't settled. A state at a charge of 0 isn't counted, since a carrier is bound less than in r²SCAN with its self-interaction taken out. If it is counted, then by HSE06's own states, at 0 and −1, (0/−1) lies 0.48 eV above the valence-band top.", "No starting structure put a second hole into the first one's distortion, so a state with two may lie lower than any here, which would deepen its level or add one.", "HSE06 often makes so wide a gap too narrow, by a few tenths of an eV or, in the widest, by over 2 eV, so levels may lie further from one edge or both than is given, and one just inside the true gap may be missed.", "The remaining notes are on the crystal's structure and ground state.", "The crystal lies 68 meV per atom above another structure of this formula, a measured one (COD 1528085) in space group C2/m."]}, "run_times": {"this_property": ["Our DFT code, r²SCAN single point (22 atoms, 4×4×4 k-mesh): 7 s on 4 vCPUs (AMD EPYC).", "Our DFT code, HSE06 single point with band energies (22 atoms, 3×3×3 k-mesh, bands at 3 k-points): 28 s on 16 vCPUs (AMD EPYC).", "Our DFT code, r²SCAN single point with band energies (22 atoms, 5×5×5 k-mesh, bands at 4 k-points): 4 s on 4 vCPUs (Intel Xeon 6975P-C).", "Our DFT code, r²SCAN DFPT Γ-point phonons, permittivity and Born charges with their ground state (22 atoms, 4×4×4 k-mesh, further k-points of its own for the field's response): 33 s on 16 vCPUs (AMD EPYC).", "pydefect, finite-size charge corrections, 14 runs: 2 s each on 4 vCPUs (AMD EPYC), summing to 28 s.", "Its runs, timed or not, include those on the perfect crystal, and the semilocal search for the defect's structures."]}}